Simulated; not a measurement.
{"defect": "Cl in place of N", "place": "in the electrode's outer plane at interface 1", "stack": "amorphous HfO₂ and amorphous SiO₂ between TiN(001) electrodes with 1.7 more O per nm²", "series": ["The electrode's outermost N site at interface 1, in a stack of amorphous HfO₂ and amorphous SiO₂ between TiN(001) electrodes with 1.7 more O per nm², by what takes it", "Cl in place of N, in a stack of amorphous HfO₂ and amorphous SiO₂ between TiN(001) electrodes with 1.7 more O per nm², by its depth"], "model": "The clean cell has 311 atoms and an area of 116 Å², with sides of 10.8 and 10.8 Å. It repeats the electrode and the oxide with no vacuum, so it's a shorted capacitor with two interfaces, whose outer planes of metal are 23.0 Å apart. The amorphous HfO₂ lies at interface 1 and reaches 12.2 Å from it, and the amorphous SiO₂ at interface 2. The electrode is 5 atomic planes of rock-salt TiN(001). It has r²SCAN's lattice. The oxide has 2 O atoms beyond its formula for each interface. So thin a glass lies partly in layers along the electrodes. The clean stack has fields of its own, which a charged defect feels: its bands fall towards the boundary between the oxides from both sides, by about 1.2 eV through the SiO₂. The learned potential PET-MAD melted the oxide and cooled it over 19 ps to its bulk's density, with springs that kept the electrode whole, the silica fully bonded and the layers from mixing. r²SCAN took the lowest of 3 such stacks, tried 56 local disturbances on it (none of the last round lowered it by over 0.06 eV), and relaxed its atoms and period. It is one model, and a real interface has many structures. A barrier comes from a straight line through the oxide's inner potentials, extended towards the metal, though in a glass they can bend. ", "method": "Plane-wave PAW DFT, with waves that fade out about a cutoff of 510 eV and end at 561, a shifted 2×2×1 k-mesh and 0.2 eV of Gaussian smearing, extrapolated to none. The meta-GGA r²SCAN relaxed all the atoms. The screened hybrid HSE06, the meta-GGA LAK and the GGA PBEsol are single points on its structures. Each functional's last run had a search for lower electronic states, and a free spin unless a note says otherwise. A hybrid gives the oxide the widest gap of these, and is the least suited to the metal. The learned potential PET-MAD relaxed 11 starts at this site. r²SCAN relaxed 1 of the resulting forms. Before r²SCAN's lowest form was chosen, another learned potential relaxed 64 distortions of the best so far, which gave no new form to try. The lattice is the clean stack's. Every formation energy includes r²SCAN's step to a 4×4×1 mesh, which is +0.02 eV. The oxide's band edges are its bulk's in the same functional, lined up by the potential at its inner atoms. A glass's lie in the tails of its bands. The cell is neutral, so any charge on the defect comes from the electrodes, whose Fermi level sets it. Every value is for this cell's 8.6 × 10¹³ defects per cm², with no correction to a lone defect. Inside the oxide that density favours smaller charges, lowers a positive defect's levels and raises a negative one's. No value has vibrations or temperature.", "known_errors": "Against 10 measured barriers for electrons, in stacks with stoichiometric interfaces, HSE06 was 1.34 eV off on average (42% of their size), mostly too low. That failed our check, as it did no better between like cases than predicting no change. Against 8 measured barriers for electrons, in stacks with oxidised interfaces, HSE06 was 0.80 eV off on average (25% of their size), mostly too low. That failed our check, as it did no better between like cases than predicting no change. A defect's shift of the barrier had the measured sign in 9 of 9 cases in HSE06, as a median over sites, though 7 of those medians were under 0.1 eV. No formation energy or size of a shift was checked. Where this model's barriers differ from a real gate's, a defect inside the oxide can take another charge there, and its energy differs by about its charge times that. In r²SCAN, doubling the cell's area (at one k-point) lowered the formation energies of charged defects inside the oxide by 0.07 to 0.21 eV in HfO₂ (four cases, averaging 3.5% of their mean size) and by 0.4 to 0.5 eV in SiO₂ (three, 23%). It moved two in amorphous Al₂O₃ by −0.1 and +0.7 eV, the second of which had rebuilt the small cell's glass, and two at an interface by up to 0.06 eV. A harder search, from other random starts, agreed within 0.02 eV in 22 of 23 sampled cases, and lowered one O vacancy in a glass by 1.4 eV (23%). Both used only PET-MAD. Further starts from another learned potential lowered 5 of 50 cases by over 0.1 eV, by a median of 0.4 eV (19%) and up to 4.8, and the method says whether this case had those. No search annealed, so a lower form can still be missed, above all in a glass.", "conventions": "A formation energy exchanges atoms with Cl₂ molecules and N₂ molecules. Edges and peaks count from the Fermi level, and the near atoms' places from the defect, with z rising through the oxide from interface 1 to 2. The barrier runs from the Fermi level to the oxide's conduction edge. The bands' shift fades towards a far electrode because the two are shorted. The barrier's shift follows that of the bands back to the nearer interface, and a positive one raises the electrode's effective work function.", "the_site_in_the_clean_stack_in_r²SCAN": [{"atom": "N120", "bonds_angstrom": ["Ti 2.06", "Ti 2.08", "Ti 2.09", "Ti 2.10", "Ti 2.12"], "bader_charge": -1.68}], "formation_energy_eV": {"HSE06": 1.91, "LAK": 2.3, "r²SCAN": 2.01, "PBEsol": 1.63}, "shift_of_that_barrier_eV": {"HSE06": -0.11, "LAK": -0.11, "r²SCAN": -0.11, "PBEsol": -0.1}, "agreement_of_the_functionals": {"formation_energy": "the same sign in all, with a spread of 0.67 eV, or 34% of its mean size", "shift_of_the_barrier": "the same sign in all, with a spread of 0.01 eV, or 9% of its mean size"}, "relaxed_structure": {"r²SCAN": {"bonds_angstrom": {"Cl312": {"Ti123": 2.38, "Ti110": 2.4, "Ti124": 2.41, "Ti128": 2.43, "Ti100": 2.62}}, "largest_move_of_a_host_atom_angstrom": {"within 5 Å": 0.33, "beyond": 0.08}, "near_atoms_angstrom": {"Cl312": [0.0, 0.0, 0.0], "Ti123": [2.3, 0.44, -0.43], "Ti110": [0.45, -2.33, -0.4], "Ti124": [-0.56, 2.3, -0.42], "Ti128": [-2.38, -0.35, -0.34], "Ti100": [-0.05, 0.01, -2.62], "O309": [-1.89, -0.47, 1.81], "O165": [-0.44, 2.15, 1.65], "O219": [2.17, 0.56, 1.62], "O181": [0.29, -2.32, 1.71], "N105": [2.44, -1.64, -0.43], "N112": [1.6, 2.52, -0.3], "N108": [-1.71, -2.47, -0.3], "N121": [-2.58, 1.69, -0.39], "N89": [2.01, 0.44, -2.48], "N80": [0.35, -2.06, -2.46], "N98": [-2.13, -0.39, -2.43]}}}, "electrons": {"HSE06": {"oxide_edges_nearest_the_defect_in_the_clean_stack_eV": {"valence": -4.18}, "bader_charges": {"Cl312": -0.79, "Ti123": 1.87, "Ti110": 1.93, "Ti124": 1.9, "Ti128": 1.93, "Ti100": 1.79}, "their_changes_from_the_clean_stack": {"Ti123": -0.14, "Ti110": -0.08, "Ti124": -0.09, "Ti128": -0.09, "Ti100": -0.08}, "spin_on_the_near_atoms_muB": 0.0, "shift_of_the_oxide's_bands_eV_by_distance_from_that_interface": {"5 Å": -0.08, "8 Å": -0.1, "11 Å": -0.11, "15 Å": -0.09, "18 Å": -0.05}}, "LAK": {"oxide_edges_nearest_the_defect_in_the_clean_stack_eV": {"valence": -3.49}, "bader_charges": {"Cl312": -0.81, "Ti123": 1.9, "Ti110": 1.95, "Ti124": 1.92, "Ti128": 1.94, "Ti100": 1.82}, "their_changes_from_the_clean_stack": {"Ti123": -0.12, "Ti110": -0.07, "Ti124": -0.08, "Ti128": -0.09, "Ti100": -0.08}, "spin_on_the_near_atoms_muB": 0.0, "shift_of_the_oxide's_bands_eV_by_distance_from_that_interface": {"5 Å": -0.09, "8 Å": -0.1, "11 Å": -0.1, "15 Å": -0.09, "18 Å": -0.05}}, "r²SCAN": {"oxide_edges_nearest_the_defect_in_the_clean_stack_eV": {"valence": -3.34}, "bader_charges": {"Cl312": -0.79, "Ti123": 1.83, "Ti110": 1.88, "Ti124": 1.85, "Ti128": 1.88, "Ti100": 1.75}, "their_changes_from_the_clean_stack": {"Ti123": -0.12, "Ti110": -0.07, "Ti124": -0.08, "Ti128": -0.09, "Ti100": -0.08}, "spin_on_the_near_atoms_muB": 0.0, "shift_of_the_oxide's_bands_eV_by_distance_from_that_interface": {"5 Å": -0.08, "8 Å": -0.1, "11 Å": -0.1, "15 Å": -0.08, "18 Å": -0.05}}, "PBEsol": {"oxide_edges_nearest_the_defect_in_the_clean_stack_eV": {"valence": -2.91}, "bader_charges": {"Cl312": -0.75, "Ti123": 1.73, "Ti110": 1.78, "Ti124": 1.75, "Ti128": 1.78, "Ti100": 1.66}, "their_changes_from_the_clean_stack": {"Ti123": -0.11, "Ti110": -0.07, "Ti124": -0.08, "Ti128": -0.08, "Ti100": -0.07}, "spin_on_the_near_atoms_muB": 0.0, "shift_of_the_oxide's_bands_eV_by_distance_from_that_interface": {"5 Å": -0.08, "8 Å": -0.09, "11 Å": -0.1, "15 Å": -0.08, "18 Å": -0.04}}}, "run_times": ["search of the defect's forms with the learned potential PET-MAD (311 atoms): 345 s on 16 vCPUs (AMD EPYC).", "relaxation with r²SCAN, 2 runs (311 atoms): 142 to 607 s each on 16 vCPUs (AMD EPYC, Intel Xeon 6975P-C).", "single point with r²SCAN, 4 runs (311 atoms): 472 to 2,743 s each on 32 vCPUs (AMD EPYC, AMD EPYC 9755).", "relaxations with a learned potential, and not DFT (311 atoms): 11 s on one shared H100.", "single point with HSE06, 2 runs (311 atoms): 339 to 361 s each on one H100.", "run in the DFT code that needed a larger machine (311 atoms): 1,299 s on 60 vCPUs (AMD EPYC).", "single point with LAK, 2 runs (311 atoms): 738 to 2,267 s each on 32 vCPUs (AMD EPYC, AMD EPYC 9755).", "single point with PBEsol, 2 runs (311 atoms): 500 to 1,880 s each on 32 vCPUs (AMD EPYC, AMD EPYC 9755)."]}